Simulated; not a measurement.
{"formula": "YScAg6", "space_group": "C2/m", "property": "relaxed structure and formation energy", "method": {"name": "r²SCAN", "program": "dft", "known_error": "On alloys and other crystals with few anions or none in our tests, it missed measured formation enthalpies by 0.05 eV per atom and volumes by 1.5% on average. Its competing phases and elements may have used any of our builds. Put on one zero, their energies agreed within 0.13 meV per atom in nine of ten, but about one magnetic run in fifty ended in another state."}, "notes": ["A learned potential took the relaxation's first steps, and DFT finished it. No distortion of lower symmetry was looked for, except any that an order of spins or orbitals brings, so the crystal may be unstable against one.", "The hull is built from a list of measured and predicted phases of these elements, in the same method. Most of those were relaxed by a learned potential and then loosely by DFT, which in a few left the potential's cell as it was.", "In our tests the cohesive energies of 22 transition metals missed by 0.4 eV per atom on average, and a compound carries its elements' errors in proportion.", "The states at the Fermi level are averaged over about 0.1 eV.", "A label such as Ag1 counts that element's sites, in the structure's order.", "The formation energy is relative to hcp Y (ferromagnetic in r²SCAN, unlike the real metal; the moments lower that metal by about 40 meV per Y atom), hcp Sc (ferromagnetic in r²SCAN, unlike the real metal; the moments lower that metal by about 40 meV per Sc atom) and fcc Ag.", "Our list of phases has no other structure of this formula, so none was compared."], "values": {"formation_energy_eV_per_atom": -0.193, "energy_above_hull_meV_per_atom": 57, "cohesive_energy_eV_per_atom": 3.36, "band_gap_eV": 0.0, "states_at_fermi_level_per_eV_per_atom": 0.47, "unenhanced_sommerfeld_coefficient_mJ_per_K2_per_mol_of_atoms": 1.1, "density_g_per_cm3": 8.48, "volume_Å3_per_atom": 19.11, "magnetic_order": "none", "dimensions_of_bonding": 3, "is_polar": false, "nearest_neighbours_Å": {"Ag–Ag": 2.9, "Sc–Ag": 2.9, "Y–Ag": 3.0}, "neighbours": {"Y": "12 Ag at 3.00 to 3.09 Å [cuboctahedron]", "Sc": "12 Ag at 2.90 to 3.00 Å [cuboctahedron]", "Ag1": "1 Sc at 2.90 Å, 8 Ag at 2.94 to 3.17 Å and 3 Y (2 at 3.00 and 1 at 3.02 Å) [cuboctahedron]", "Ag2": "8 Ag at 2.90 to 3.03 Å, 3 Sc (1 at 2.94 and 2 at 2.97 Å) and 1 Y at 3.04 Å [cuboctahedron]", "Ag3": "8 Ag at 2.90 to 3.08 Å, 2 Sc at 3.00 Å and 2 Y at 3.09 Å [cuboctahedron]"}, "lowest_mixture_of_other_formulas": [{"formula": "Y14Ag51", "space_group": "P-6", "share_of_atoms": 0.58, "formation_energy_eV_per_atom": -0.239, "structure_is_from": "the Materials Project"}, {"formula": "ScAg2", "space_group": "I4/mmm", "share_of_atoms": 0.308, "formation_energy_eV_per_atom": -0.292, "structure_is_from": "the Materials Project"}, {"formula": "ScAg4", "space_group": "I4/m", "share_of_atoms": 0.112, "formation_energy_eV_per_atom": -0.187, "structure_is_from": "the Materials Project"}], "energy_above_that_mixture_meV_per_atom": 57}, "structure": {"cell": {"a": 9.284, "b": 4.318, "c": 8.595, "beta": 117.45}, "sites": [["Y", "2a", 0, 0, 0], ["Sc", "2c", 0, 0, 0.5], ["Ag", "4i", 0.2467, 0, 0.8637], ["Ag", "4i", 0.2523, 0, 0.3834], ["Ag", "4i", 0.4956, 0, 0.2557]], "relaxed_in": "r²SCAN", "before_relaxation": {"source": "a calculated one from the Alexandria database", "space_group": "C2/m", "cell": {"a": 9.327, "b": 4.366, "c": 8.744, "beta": 117.66}, "sites": [["Y", "2a", 0, 0, 0], ["Sc", "2c", 0, 0, 0.5], ["Ag", "4i", 0.2466, 0, 0.8638], ["Ag", "4i", 0.2523, 0, 0.383], ["Ag", "4i", 0.4959, 0, 0.2552]]}}, "notes_on_the_results": {"notes": ["No lower state came from starting with parallel or opposed spins."]}, "run_times": {"relaxation_and_ground_state": ["The learned potential PET-MAD, first guess at the structure, which DFT may not use (8 atoms): 10 s on 4 vCPUs (AMD EPYC).", "r²SCAN single point, 7 runs (8 atoms): from 12 s (64 k-points, spin-polarised) to 25 s (240 k-points, spin-polarised, light settings) on 4 vCPUs (AMD EPYC), summing to 1.9 min.", "r²SCAN single point, 5 runs: from 12 s (8 atoms, 576 k-points) to 20 s (16 atoms, 120 k-points, spin-polarised, light settings) on 16 vCPUs (AMD EPYC), summing to 73 s.", "r²SCAN relaxation (8 atoms, 288 k-points, 6 steps): 14 s on 16 vCPUs (AMD EPYC).", "r²SCAN single point with band energies (8 atoms, 288 k-points, bands at 432 k-points): 15 s on 16 vCPUs (AMD EPYC).", "Together these used 35 vCPU-minutes."]}}